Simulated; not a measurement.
{"formula": "Bi2CuSbO6", "space_group": "P2_1/c", "property": "point defect", "of": {"defect": "Bi on Cu's site"}, "method": {"name": "r²SCAN supercell at one k-point, searched from several starting structures in PBEsol, corrected for its size, and set against HSE06's band edges", "program": "VASP 6.6.1, with our DFT code for the band edges and the permittivity, and pydefect 0.10.1 for the correction"}, "notes": ["Charges from +4 to 0 were calculated, in a supercell of 80 atoms whose images lie 11.1 Å apart. There, at one mean-value k-point, away from Γ, VASP relaxed 16 defect structures with PBEsol, and then, with r²SCAN, the best at each charge that the defect held. A relaxation stops, often at its first step in the second functional, once it is predicted to gain under 4 meV more in the first or 8 meV in the second, and that gain is counted. One that runs out of steps may have up to 50 meV left. The size correction (after Kumagai and Oba) uses a static permittivity of 26 to 196 by axis.", "Only the nearest neighbours are listed, so longer bonds may be left out. In such a compound of Bi, HSE06's gap may be too wide as well as too narrow, and the levels' depths err with it. The edges' error also passes into the formation energies of charged states, and of those with a shallow or localised carrier.", "The remaining notes are on the crystal's structure and ground state.", "r²SCAN binds monovalent Cu in oxides too weakly against divalent Cu and the metal, by about 0.1 eV for each Cu atom in our test against measurement. So it makes Cu₂O unstable against CuO and Cu, though the real one is stable.", "r²SCAN puts Cu's and Ag's filled d levels too high, so such a compound's gap is typically 0.8 to 1.5 eV too narrow, and can close.", "With spin–orbit coupling a gap in r²SCAN is usually too narrow, so it needn't be nearer the real one than the gap without."], "caution": "Some of these results are doubtful; see the notes after them.", "values": {"host_band_gap_eV": 2.88, "stable_charges": [2, 0], "further_charges_may_be_stable": true, "transition_levels": [{"charges": "+2/0", "above_valence_band_eV": 1.75, "below_conduction_band_eV": 1.13}], "formation_energy_with_fermi_level_at_valence_band_top_eV": {"+2": -1.2, "+1": 0.62, "0": 2.29}, "formation_energy_with_fermi_level_in_mid_gap_eV": 1.68, "growth_for_these_energies": {"favours_the_defect": "most", "chemical_potentials_from_elements_at_0_K_eV": {"Bi": -0.92, "Cu": 0.0}, "in_equilibrium_with": ["the phases into which the crystal would decompose, in its place", "elemental Cu", "solid Bi₂CuO₄ from the Materials Project", "solid BiSbO₄ from the Materials Project", "solid Bi₃SbO₇ from the Materials Project"]}, "opposite_growth": {"chemical_potentials_from_elements_at_0_K_eV": {"Bi": -0.98, "Cu": 0.0}, "in_equilibrium_with": ["the phases into which the crystal would decompose, in its place", "elemental Cu", "solid Bi₂CuO₄ from the Materials Project", "solid CuO from the Materials Project"], "adds_to_formation_energy_eV": 0.06}, "capture_of_a_carrier": {"charge_before": 0, "captures": "hole", "zero_phonon_line_eV": 1.68, "relaxation_energy_eV": 0.78, "mean_phonon_energy_meV": 27, "huang_rhys_factor": null, "classical_barrier_to_nonradiative_capture_eV": 0.26, "emission_peak_if_radiative_eV": 0.89, "emission_width_at_300_K_eV": 0.49}}, "structure": {"cell": {"a": 5.828, "b": 6.482, "c": 9.003, "beta": 126.53}, "sites": [["Bi", "4e", 0.257, 0.0576, 0.756], ["Cu", "2a", 0, 0, 0], ["Sb", "2d", 0.5, 0, 0.5], ["O", "4e", 0.1549, 0.1194, 0.4582], ["O", "4e", 0.3316, 0.7179, 0.4405], ["O", "4e", 0.362, 0.0478, 0.2347]], "relaxed_in": "r²SCAN", "starting_structure": "a calculated one from the Alexandria database"}, "ground_state": {"method": "r²SCAN", "program": "our DFT code", "energy_above_hull_meV_per_atom": 99, "magnetic_order": "none"}, "notes_on_the_results": {"notes": ["Aligned by the mean electrostatic potential, HSE06's valence-band top lies 0.93 eV below r²SCAN's, and its conduction-band bottom 0.17 eV above r²SCAN's, whose gap is 1.78 eV with the supercell's settings. These values leave out spin–orbit coupling, which narrows the ground state's gap by 0.37 eV. Unless it is said below, a deep level stays put while those edges move, so its depth changes by that edge's shift.", "The level (+2/0) takes more than one electron at once, but there the charge +1 lies 0.07 eV higher, so near that a negative U isn't shown.", "At a charge of +2, it has 6 O at 2.25 to 2.48 Å, where Cu had 2 O at 1.92 Å. At a charge of 0, it has 4 O at 2.28 to 2.49 Å, where Cu had 2 O at 1.92 Å, and lies 0.3 Å off the site.", "These energies put the crystal 99 meV per atom above its competing phases of other formulas, so it is taken as level with them, which narrows the chemical potentials' range or fixes them.", "At a charge of 0 the defect can capture a hole from the valence-band top, which frees 1.68 eV. The atoms then move, by 11.5 amu^½ Å in mass-weighted distance, and give 0.78 eV to phonons, so the emission peaks at 0.89 eV. Of that relaxation, 0.22 eV is the correction for the cell's size, mostly for the ions' polarisation beyond it. The motion and its forces are only those within the cell. By the forces that set off that motion, the phonons' mean energy is 27 meV, and so the Huang–Rhys factor is 29. That makes the band 0.34 eV wide at half its height in the cold, and 0.49 eV at 300 K. The two states' parabolas cross 0.26 eV up, which is the classical barrier to capture without light. Any error in HSE06's gap passes into these energies. This capture is at the level (+1/0), 1.68 eV above the valence-band top and 1.20 eV below the conduction-band bottom. That isn't among the levels above, since the state at a charge of +1 misses being stable by 0.07 eV where it comes nearest. In that state, with one unpaired electron and 49% of the atoms' spin on one Bi, it has 6 O at 2.29 to 2.62 Å, where Cu had 6 O at 1.92 to 2.73 Å. Stiff modes rule the phonons' mean energy, and far softer ones the atoms' motion, so that Huang–Rhys factor can't be trusted. The hole is taken from its band's edge, though by this method it first traps itself in this crystal, by 0.51 eV, which would lower the zero-phonon line by as much. In our tests in GaN, this method's emission peaks were 0.15 to 0.9 eV too low.", "No run was made at a negative charge, since the search stops where PBEsol shows no level of the defect's own for more electrons, so such a state isn't ruled out.", "O₂ is taken as no richer than at 1000 K and 1 bar, and all else is at 0 K. With the Fermi level less than 0.60 eV above the valence-band top its energy is below zero, so it would form until it had pushed the Fermi level back. No growth is in equilibrium with so unstable a crystal. Its own atoms' chemical potentials are on average 0.10 eV higher than those that are used, and one element's may be many times that, which would shift the formation energies, but not the levels."], "on_the_method": {"known_error": "This sort of defect wasn't checked systematically, but donors' levels deeper than 0.1 eV were 0.4 eV from measured ones on average, and anion vacancies' 0.6 eV; formation energies were 0.5 eV off for Schottky and Frenkel pairs, nearly all in halides, and a like calculation of neutral oxygen vacancies was 0.8 eV off."}}, "run_times": {"this_property": ["Our DFT code, r²SCAN single point (20 atoms, 36 k-points): 15 s on 4 vCPUs (AMD EPYC).", "Our DFT code, HSE06 single point with band energies (20 atoms, 36 k-points, bands at 4 k-points): 81 s on 16 vCPUs (AMD EPYC).", "Our DFT code, r²SCAN single point with band energies (20 atoms, 80 k-points, bands at 4 k-points): 35 s on 4 vCPUs (Intel Xeon).", "Our DFT code, r²SCAN DFPT Γ-point phonons, permittivity and Born charges with their ground state (20 atoms, 54 k-points, further k-points of its own for the field's response): 2.1 min on 16 vCPUs (Intel Xeon).", "Our DFT code, r²SCAN DFPT Γ-point phonons with their ground state (20 atoms, 224 k-points): 2.3 min on 16 vCPUs (AMD EPYC).", "pydefect, finite-size charge corrections, 16 runs: 2 to 4 s each on 4 vCPUs, summing to 48 s.", "Its runs, timed or not, include those on the perfect crystal, and any on an element, but not those behind its hull of competing phases."]}}